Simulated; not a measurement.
{"formula": "Li2HfF6", "space_group": "P-31m", "property": "point defect", "of": {"defect": "Al on Hf's site"}, "method": {"name": "DD-RSH-CAM supercell at one k-point, with the atoms held where r²SCAN left them after a search in PBEsol, and corrected for its size", "program": "VASP 6.6.1, with our DFT code for the band gap and the permittivities, and pydefect 0.10.1 for the correction", "known_error": "Four deep acceptors' levels were 0.4 to 1.2 eV deeper than measured."}, "notes": ["Charges from +1 to −1 were calculated, in a supercell of 72 atoms whose images lie 9.9 Å apart. There, at one mean-value k-point, away from Γ, VASP relaxed nine defect structures with PBEsol, and then, with r²SCAN, the best at each charge that the defect held. A relaxation stops, often at its first step in the second functional, once it is predicted to gain under 4 meV more in the first or 8 meV in the second, and that gain is counted. One that runs out of steps may have up to 50 meV left. The size correction (after Kumagai and Oba) uses a static permittivity of 7.9 to 9.8 by axis.", "Each charge's spin was chosen at a k-point that splits degenerate levels, and in PBEsol unless another came close there, so a higher one may be the true one. Only the nearest neighbours are listed, so longer bonds may be left out.", "The remaining notes are on the crystal's structure and ground state.", "The gap of a halide in r²SCAN is typically 25 to 35% too narrow, by our tests."], "caution": "Some of these results are doubtful; see the notes after them.", "values": {"host_band_gap_eV": 14.12, "stable_charges": [1, 0, -1], "further_charges_may_be_stable": true, "transition_levels": [{"charges": "+1/0", "above_valence_band_eV": 1.19, "below_conduction_band_eV": 12.93}, {"charges": "0/-1", "above_valence_band_eV": 4.7, "below_conduction_band_eV": 9.42}]}, "structure": {"cell": {"a": 4.942, "c": 4.62}, "sites": [["Li", "2c", "1/3", "2/3", 0], ["Hf", "1b", 0, 0, 0.5], ["F", "6k", 0.3293, 0, 0.2442]], "relaxed_in": "r²SCAN", "starting_structure": "a measured one from the Crystallography Open Database"}, "ground_state": {"method": "r²SCAN", "program": "our DFT code", "energy_above_hull_meV_per_atom": 0, "magnetic_order": "none"}, "notes_on_the_results": {"notes": ["VASP then ran DD-RSH-CAM on four of the defect's structures and on the perfect cell, with the atoms held. Those are the states that were stable in r²SCAN or might become so, and the hybrid hasn't tested any other charge. The valence-band top is the perfect cell's highest level, moved by r²SCAN's step from its k-point to the true top, and the gap of 14.1 eV is DD-RSH-CAM's by our DFT code. These values leave out spin–orbit coupling, which narrows the ground state's gap by 0.08 eV. DD-RSH-CAM's share of exact exchange falls from 100% at short range to 45% at long range, which is the inverse of the crystal's electronic permittivity, and is half way between at 0.3 Å. Where a band edge is made of d levels whose shell isn't full, DD-RSH-CAM's gap can be far too wide: by 1 to 3 eV in the monoxides from MnO to NiO (Liu et al., 2020, J. Phys.: Condens. Matter 32, 015502). In our tests it is 0.7 eV too wide in TiO₂, whose shell is empty, and in LiCoO₂, whose cobalt has no moment, it is 6.5 eV where HSE06 gives 4.2.", "As the Fermi level rises through the gap, the defect's charge goes from +1 to 0, then −1. (+1/0) lies 1.19 eV above the valence-band top and 12.93 eV below the conduction-band bottom. (0/−1) lies 4.70 eV above the valence-band top and 9.42 eV below the conduction-band bottom.", "Counting from the valence-band top, the study from r²SCAN's energies, in HSE06's gap of 9.9 eV, has (0/−1) at 3.63 eV. That puts (0/−1) 6.27 eV below HSE06's conduction-band bottom. That study's energy at a charge of 0 isn't plain r²SCAN's, whose self-interaction tends to spread a carrier. The trapped hole's energy is taken from its orbital, as calculated in the same structure without that carrier.", "At a charge of −1, it has 6 F at 1.85 Å, where Hf had 6 F at 2.01 Å. At a charge of 0, with one unpaired electron and 97% of the atoms' spin on two F, it has 6 F at 1.76 to 1.89 Å, where Hf had 6 F at 2.01 Å, and lies 0.3 Å off the site. At a charge of +1, with two unpaired electrons and 82% of the atoms' spin on two F, it has 6 F at 1.81 Å, where Hf had 6 F at 2.01 Å.", "At a charge of +1, DD-RSH-CAM leaves a force of 8.7 eV/Å, net of any in the perfect cell, on an atom, so that state might gain up to some tenths of an eV by relaxing. With self-interaction taken out, the study in r²SCAN traps a hole 3.63 eV from the valence-band top, at a charge of 0. Methods can differ by half an eV or more on such a carrier, even on one structure.", "No starting structure put a second hole into the first one's distortion, so a state with two may lie lower than any here, which would deepen its level or add one.", "In the study in r²SCAN, the last hole at a charge of +1 is bound hardly more deeply, if at all, than one that traps itself in the perfect crystal, which gains 2.02 eV with its self-interaction avoided. So it may belong or pass to the host, and that charge may not be stable.", "The remaining notes are on the crystal's structure and ground state.", "Learned potentials relaxed some other structures of this formula and put them higher, and DFT didn't calculate them, so one may still be lower."]}, "run_times": {"this_property": ["Our DFT code, r²SCAN DFPT permittivity and Born charges with their ground state (9 atoms, 5×5×5 k-mesh, further k-points of its own for the field's response): 11 s on 4 vCPUs (AMD EPYC).", "Our DFT code, RPA@r²SCAN dielectric matrix at one q-point with its ground state (9 atoms, 2×2×2 k-mesh, 877 empty bands, 150 eV screening cutoff): 20 s on 4 vCPUs (Intel Xeon).", "Our DFT code, DD-RSH-CAM single point (9 atoms, 4×4×4 k-mesh): 21 s on 16 vCPUs (Intel Xeon).", "Our DFT code, DD-RSH-CAM's screened stand-in single point with band energies (9 atoms, 4×4×4 k-mesh, bands at 2 k-points): 20 s on 16 vCPUs (Intel Xeon).", "Our DFT code, r²SCAN single point (9 atoms, 5×5×5 k-mesh): 7 s on 4 vCPUs (Intel Xeon).", "Our DFT code, HSE06 single point with band energies (9 atoms, 4×4×4 k-mesh, bands at 2 k-points): 8 s on 16 vCPUs (AMD EPYC).", "Our DFT code, r²SCAN single point with band energies (9 atoms, 252 k-points, bands at 4 k-points): 10 s on 4 vCPUs (Intel Xeon).", "Our DFT code, r²SCAN DFPT Γ-point phonons, permittivity and Born charges with their ground state (9 atoms, 5×5×5 k-mesh, further k-points of its own for the field's response): 13 s on 16 vCPUs (Intel Xeon).", "pydefect, finite-size charge corrections, 18 runs: 2 to 3 s each on 4 vCPUs, summing to 38 s.", "Its runs, timed or not, include those on the perfect crystal, and the semilocal search for the defect's structures."]}}